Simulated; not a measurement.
{"formula": "Mg(NO3)2", "space_group": "Pca2_1", "property": "refractive index and optical absorption", "method": {"name": "r²SCAN by independent particles, moved to HSE06's gap, without excitons, local fields, phonons or spin–orbit coupling", "program": "dft", "known_error": "In our tests on 54 crystals with direct gaps over 1.2 eV, it missed the refractive index measured below the gap by 3% on average, while Abbe numbers were about a quarter too high, and absorption near the edge was often only half the measured."}, "notes": ["The nitrate ion also absorbs light near 4.1 eV, by an excitation within the ion, which a band gap leaves out (in water at 303 nm: Holliman et al., 2017, Sci. Rep. 7, 11105).", "The remaining notes are on the crystal's structure and ground state.", "The gap in r²SCAN is typically 20 to 30% too narrow, by our tests."], "caution": "The crystal's structure or ground state is in some doubt; see the notes after the results.", "structure": {"cell": {"a": 7.497, "b": 15.114, "c": 7.383}, "sites": [["Mg", "4a", 0.0121, 0.1201, 0], ["Mg", "4a", 0.0177, 0.6267, 0.0233], ["N", "4a", 0.147, 0.714, 0.686], ["N", "4a", 0.1592, 0.2026, 0.658], ["N", "4a", 0.1631, 0.9475, 0.8532], ["N", "4a", 0.1754, 0.4554, 0.8553], ["O", "4a", 0.0317, 0.9419, 0.7502], ["O", "4a", 0.0488, 0.2631, 0.682], ["O", "4a", 0.0476, 0.7243, 0.8204], ["O", "4a", 0.0538, 0.4537, 0.7405], ["O", "4a", 0.1485, 0.769, 0.5606], ["O", "4a", 0.1445, 0.1319, 0.7432], ["O", "4a", 0.1629, 0.0023, 0.9796], ["O", "4a", 0.1788, 0.5156, 0.9704], ["O", "4a", 0.2058, 0.3973, 0.3553], ["O", "4a", 0.2058, 0.8981, 0.3313], ["O", "4a", 0.2152, 0.2126, 0.0491], ["O", "4a", 0.2452, 0.6474, 0.6783]], "relaxed_in": "r²SCAN", "starting_structure": "a calculated one from the Materials Project"}, "values": {"refractive_index_at_long_wavelengths": 1.62, "electronic_permittivity": 2.63, "refractive_index_at_589_nm": 1.65, "refractive_index_at_589_nm_by_polarisation": {"along a": 1.65, "along b": 1.66, "along c": 1.63}, "birefringence_at_long_wavelengths": 0.024, "birefringence_at_589_nm": 0.025, "abbe_number": 38, "onset_of_direct_absorption_at_1_per_μm_eV": 5.76, "onset_above_band_gap_eV": 0.05, "onset_of_direct_absorption_at_10_per_μm_eV": 6.45, "direct_absorption_at_589_nm_per_μm": 0, "efficiency_of_an_ideal_solar_cell_0.5_μm_thick_by_direct_absorption_percent": 0.0}, "ground_state": {"method": "r²SCAN", "program": "dft", "energy_above_hull_meV_per_atom": 7, "magnetic_order": "none"}, "notes_on_the_results": {"notes": ["Every transition is moved up by 1.51 eV, which makes the least direct gap 5.73 eV, as in HSE06. That is also its band gap, to within 0.02 eV.", "The transition across r²SCAN's least direct gap, at Γ, is weak: its Kane energy 2|p|²/m is 0.02 eV, as a mean over polarisations (0.04 along a, 0.02 along b and 0.01 along c). Several states lie at each end, and the Kane energy is summed over those at one end. The first transition at that point whose mean Kane energy is 1 eV or more lies 0.87 eV higher.", "The polarisations' onsets lie close together: their spread, from where one reaches 1 per μm to where all do, is 0.04 eV.", "Up to 13 eV, the mean ε₂, smoothed by 0.1 eV, has a peak of 7.9 at 7.1 eV.", "The onsets share the error of HSE06's gap. In our tests on crystals other than halides to which it gave 4 to 6 eV, HSE06 missed 14 measured band gaps by 0.4 eV on average, nearly always too narrow, and 28 edges of absorption by as much, either way.", "The remaining notes are on the crystal's structure and ground state.", "The crystal lies 7 meV per atom above another structure of this formula, one from the Materials Project in space group Pa-3."]}, "run_times": {"this_property": ["HSE06 single point with band energies (72 atoms, 8 k-points, bands at 4 k-points): 30 s on 32 vCPUs (AMD EPYC).", "r²SCAN single point with independent-particle optics (72 atoms, 24 k-points, 12-point k-mesh for the optics, 414 bands, k·p interpolation between the k-points): 98 s on 16 vCPUs (Intel Xeon).", "r²SCAN single point with independent-particle optics (72 atoms, 24 k-points, 1 k-point for the optics, 115 empty bands): 2.4 min on 16 vCPUs (Intel Xeon).", "Together these used 80 vCPU-minutes."]}}